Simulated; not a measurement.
{"formula": "Sr10Al4Si6O", "space_group": "Immm", "property": "Bader charges", "method": {"name": "r²SCAN, with Bader's analysis of the density", "program": "our DFT code", "known_error": "In our tests on over 100 crystals, our DFT code's and VASP's mean charges of an element differed by 0.01 e in the median, and by about 0.3 e at most, in perchlorates, where our DFT code's match a calculation with all the electrons."}, "notes": ["Sites are numbered by element in the order of the structure's list, and are given only where an element's atoms differ by 0.05 e or more.", "A Bader charge is not an oxidation state: in a salt it's usually smaller, and in an alloy it also counts how the atoms share the space.", "Our own script averages the atoms' charges, and gives any maximum of the density on a bond between two like atoms of a non-metal or metalloid to those atoms.", "Electrons between the atoms, as in an electride, count as an atom's unless the density has a maximum there."], "structure": {"cell": {"a": 4.827, "b": 13.344, "c": 18.454}, "sites": [["Sr", "2a", 0, 0, 0], ["Sr", "2c", 0.5, 0.5, 0], ["Sr", "4g", 0, 0.3137, 0], ["Sr", "4j", 0.5, 0, 0.3451], ["Sr", "8l", 0, 0.1622, 0.1936], ["Al", "8l", 0, 0.3427, 0.4293], ["Si", "4j", 0.5, 0, 0.1456], ["Si", "8l", 0, 0.179, 0.3687], ["O", "2d", 0.5, 0, 0.5]], "relaxed_in": "r²SCAN", "starting_structure": "a calculated one from the Materials Project"}, "values": {"mean_charges_e": {"Sr": 1.36, "Al": 0.53, "Si": -2.36, "O": -1.54}, "charges_of_unlike_sites_e": {"Sr1": 1.35, "Sr2": 1.37, "Sr3": 1.36, "Sr4": 1.4, "Sr5": 1.34}, "mean_basin_volumes_Å3": {"Sr": 21.4, "Al": 19.9, "Si": 47.4, "O": 16.6}}, "ground_state": {"method": "r²SCAN", "program": "our DFT code", "energy_above_hull_meV_per_atom": 11, "magnetic_order": "none"}, "run_times": {"this_property": ["Our DFT code, r²SCAN single point with Bader charges (21 atoms, 160 k-points): 13 s on 16 vCPUs (AMD EPYC)."]}}